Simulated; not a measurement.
{"formula": "NaSnF5", "space_group": "C2/c", "property": "spin–orbit splittings at the band edges", "method": {"name": "r²SCAN with spin–orbit coupling", "program": "dft", "known_error": "In our tests on 11 semiconductors with no atom heavier than tellurium, r²SCAN's split-off energies were typically 5% under the measured ones (in Carrier and Wei, arXiv:cond-mat/0403409), while its gaps are usually too narrow, and its spin splittings have had only one test against measurement (Sakano et al., arXiv:1205.3005)."}, "notes": ["The bands, and so the gap, were made self-consistent with spin–orbit coupling, with no atom moved.", "The crystal has an inversion, which with time reversal keeps every level twofold, so no band's spins are split.", "The remaining notes are on the crystal's structure and ground state.", "The gap of a halide in r²SCAN is typically 25 to 35% too narrow, by our tests."], "values": {"r²SCAN_gap_without_the_coupling_eV": 5.51, "r²SCAN_gap_with_the_coupling_eV": 5.51, "valence_top_at": "Γ", "conduction_bottom_at": "Γ", "valence_spin_splitting_meV": 0, "valence_spin_splitting_coefficient_α_eV_Å": 0, "conduction_spin_splitting_meV": 0, "conduction_spin_splitting_coefficient_α_eV_Å": 0}, "structure": {"cell": {"a": 9.179, "b": 6.64, "c": 7.994, "beta": 116.06}, "sites": [["Na", "4e", 0, 0.4789, 0.25], ["Sn", "4a", 0, 0, 0], ["F", "4e", 0, 0.0719, 0.25], ["F", "8f", 0.0214, 0.288, 0.9718], ["F", "8f", 0.2328, 0.0308, 0.6229]], "relaxed_in": "r²SCAN", "starting_structure": "a calculated one from the Alexandria database"}, "ground_state": {"method": "r²SCAN", "program": "dft", "energy_above_hull_meV_per_atom": 0, "magnetic_order": "none"}, "notes_on_the_results": {"notes": ["Without the coupling, neither edge is a threefold level that lies clear of the other bands, so no split-off energy is given."]}, "run_times": {"this_property": ["r²SCAN+SOC single point with band energies (14 atoms, 48 k-points, with a search for the band edges over many further k-points): 7 s on 16 vCPUs (AMD EPYC)."]}}